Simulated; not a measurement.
{"subject": "Segregation of Mo in place of Al to the Σ3 (112)[1-10] symmetric tilt boundary of Al3Sc (L12)", "series": ["Guests in place of Al at the Σ3 (112)[1-10] symmetric tilt boundary of Al3Sc (L12), in which the guest changes", "Mo in place of Al at the grain boundaries of Al3Sc (L12), in which the boundary changes"], "method": "Plane-wave PAW r²SCAN, at a cutoff of 450 eV, with no spin–orbit coupling, zero-point energy or entropy. The periodic cell has 240 sites and one guest for every 1.64 nm² of the boundary, 13.6 Å from its images. Its size is fixed, and its second boundary, whose atoms are held, is 12.8 Å away. The learned potential PET-MAD proposed forms at the boundary from 87 starts. r²SCAN relaxed 7 of those forms, mostly the likeliest to be lowest. The perfect crystal, in a cell of 108 sites, was searched likewise. Throughout, the perfect crystal included, the guest replaces one Al atom. It may prefer another sort of site, which isn't compared here. A guest beside a vacancy wasn't tried, and a large one may lie lower there. Relaxations ran to 0.015 eV/Å, looser than the program's default, on 2 k-points with a Gaussian smearing of 0.25 eV. Each energy is a single point on 15 k-points, at a smearing of 0.15 eV, with a search for lower electronic states, extrapolated to no smearing. In those the program solves a few k-points and interpolates to the rest, which isn't its default, and the search's trials take a coarser mesh. The other cells' meshes are about as dense. The other methods are such single points on r²SCAN's lowest structures, scaled to their own volume of Al3Sc: PBEsol (300 eV, lengths × 0.9961) and RPBE (300 eV, lengths × 1.0128). Neighbours are an element's atoms up to 1.25 times as far as its nearest. A segregation energy is a form's energy less that of the guest's lowest form in the perfect crystal, so a negative one means that the boundary binds it. Whether the guest would dissolve or precipitate isn't tested.", "known_errors": "In our tests on 6 cases in conducting compounds, twice the area moved the lowest segregation energy by 0.03 eV on average (3% of the mean size, and at most 0.05 eV), and the change in the work of separation by 0.02 eV on average (2% of the mean size, and at most 0.03 eV). Harder searches on other potentials found a form over 0.05 eV lower, in the bulk or at the boundary, in 1 of 20 random cases, and on the faces in 1 of 20. The wider cells were of NiAl, RuAl and TiN, the searches were in those, ZrN and TaN, and neither had a silicide or an antisite.", "lab_check": "Too few measurements could be compared to pass or fail our segregation energies in conducting compounds. Against the only one, a loosely measured free energy in NiAl, r²SCAN bound the guest too strongly, by 438% of the measured size.", "clean_boundary": {"method": "r²SCAN", "crystal": "L12", "sigma": 3, "disorientation_deg": 60.0, "energy_J_m2": 0.94, "excess_volume_A": 0.29, "roomiest_hole_radius_A": 2.17, "roomiest_hole_radius_in_the_bulk_A": 2.04, "repeat_in_coincidence_cells": 2, "found_by": "A search of 9,263 trials on interatomic potentials, ranked by the learned PET-MAD, varied the grains' slide, the boundary's number of atoms and its repeat, at the crystal's composition. r²SCAN relaxed the lowest candidates, and this is the lowest of those that ended soundly, or the simplest that ties with it. Another form lies within 3% of its energy."}, "in_the_perfect_crystal": [{"form": "in place of Al", "r²SCAN": {"site_without_the_guest": {"neighbours": "4 Sc at a mean 2.89 Å and 8 Al at a mean 2.89 Å", "Voronoi_volume_A3": 17.1}, "guest_to_neighbours_A": {"Al": [2.8, 2.8, 2.8, 2.8, 2.8, 2.8, 2.8, 2.8], "Sc": [2.92, 2.92, 2.92, 2.92]}, "guest_Voronoi_volume_A3": 16.1, "largest_move_of_the_host_A": 0.1, "guest_Bader_charge_e": -1.27, "guest_Hirshfeld_moment_muB": 0.0}, "PBEsol": {"guest_Hirshfeld_moment_muB": 0.0}, "RPBE": {"guest_Hirshfeld_moment_muB": 0.0}}], "at_the_boundary": [{"form": "in place of Al, 0.4 Å from the plane", "such_places_per_nm2": 1.22, "r²SCAN": {"site_without_the_guest": {"neighbours": "3 Sc at a mean 2.91 Å and 10 Al at a mean 3.05 Å", "Voronoi_volume_A3": 18.5}, "guest_off_that_site_A": 1.31, "guest_to_neighbours_A": {"Al": [2.61, 2.61, 2.74, 2.75, 2.76, 2.77, 2.77], "Sc": [3.04, 3.04]}, "guest_Voronoi_volume_A3": 18.3, "largest_move_of_the_host_A": 0.24, "guest_Bader_charge_e": -1.75, "guest_Hirshfeld_moment_muB": 0.0, "segregation_energy_eV": -0.82}, "PBEsol": {"guest_Hirshfeld_moment_muB": 0.0}, "RPBE": {"guest_Hirshfeld_moment_muB": 0.0}}, {"form": "in place of Al, 2.8 Å from the plane", "such_places_per_nm2": 2.44, "r²SCAN": {"site_without_the_guest": {"neighbours": "8 Al at a mean 2.87 Å and 4 Sc at a mean 2.92 Å", "Voronoi_volume_A3": 17.0}, "guest_to_neighbours_A": {"Al": [2.63, 2.73, 2.79, 2.8, 2.82, 2.82, 2.84, 2.88], "Sc": [2.92, 2.92, 2.92, 3.05]}, "guest_Voronoi_volume_A3": 16.1, "largest_move_of_the_host_A": 0.12, "guest_Bader_charge_e": -1.31, "guest_Hirshfeld_moment_muB": 0.0, "segregation_energy_eV": -0.14}}, {"form": "in place of Al, 1.9 Å from the plane (the tightest site)", "such_places_per_nm2": 1.22, "r²SCAN": {"site_without_the_guest": {"neighbours": "8 Al at a mean 2.81 Å and 3 Sc at a mean 2.88 Å", "Voronoi_volume_A3": 16.6}, "guest_to_neighbours_A": {"Al": [2.62, 2.62, 2.75, 2.75, 2.76, 2.76, 2.82, 2.83], "Sc": [2.78, 2.93, 2.93]}, "guest_Voronoi_volume_A3": 15.7, "largest_move_of_the_host_A": 0.17, "guest_Bader_charge_e": -1.67, "guest_Hirshfeld_moment_muB": 0.0, "segregation_energy_eV": -0.06}}, {"form": "in place of Al, 1.9 Å from the plane", "such_places_per_nm2": 1.22, "r²SCAN": {"site_without_the_guest": {"neighbours": "8 Al at a mean 2.86 Å and 4 Sc at a mean 2.96 Å", "Voronoi_volume_A3": 16.9}, "guest_to_neighbours_A": {"Al": [2.65, 2.65, 2.79, 2.79, 2.79, 2.79, 2.85, 2.85], "Sc": [2.87, 2.9, 2.91, 3.26]}, "guest_Voronoi_volume_A3": 15.9, "largest_move_of_the_host_A": 0.15, "guest_Bader_charge_e": -1.39, "guest_Hirshfeld_moment_muB": 0.0, "segregation_energy_eV": 0.02}}, {"form": "in place of Al, 0.3 Å from the plane", "such_places_per_nm2": 2.44, "r²SCAN": {"site_without_the_guest": {"neighbours": "8 Al at a mean 2.86 Å and 3 Sc at a mean 3.00 Å", "Voronoi_volume_A3": 17.8}, "guest_off_that_site_A": 1.05, "guest_to_neighbours_A": {"Al": [2.51, 2.54, 2.6, 2.74, 2.8, 2.83, 2.84, 2.88, 2.99], "Sc": [3.17, 3.57, 3.62, 3.91]}, "guest_Voronoi_volume_A3": 16.3, "largest_move_of_the_host_A": 0.84, "guest_Bader_charge_e": -2.09, "guest_Hirshfeld_moment_muB": 0.0, "segregation_energy_eV": 0.09}}, {"form": "in place of Al, 3.4 Å from the plane", "such_places_per_nm2": 2.44, "r²SCAN": {"site_without_the_guest": {"neighbours": "4 Sc at a mean 2.86 Å and 8 Al at a mean 2.90 Å", "Voronoi_volume_A3": 17.0}, "guest_to_neighbours_A": {"Al": [2.77, 2.79, 2.81, 2.82, 2.84, 2.85, 2.87, 2.89], "Sc": [2.81, 2.88, 2.88, 2.95]}, "guest_Voronoi_volume_A3": 16.3, "largest_move_of_the_host_A": 0.11, "guest_Bader_charge_e": -1.16, "guest_Hirshfeld_moment_muB": 0.0, "segregation_energy_eV": 0.1}}, {"form": "in place of Al, 2.3 Å from the plane (the roomiest site)", "such_places_per_nm2": 2.44, "r²SCAN": {"site_without_the_guest": {"neighbours": "7 Al at a mean 2.92 Å and 4 Sc at a mean 3.08 Å", "Voronoi_volume_A3": 18.9}, "guest_to_neighbours_A": {"Al": [2.72, 2.73, 2.75, 2.8, 2.9, 2.92, 2.97, 3.05, 3.34], "Sc": [2.79, 2.93, 3.11, 3.46]}, "guest_Voronoi_volume_A3": 17.3, "largest_move_of_the_host_A": 0.56, "guest_Bader_charge_e": -1.2, "guest_Hirshfeld_moment_muB": 0.0, "segregation_energy_eV": 0.41}}], "lowest_form": {"segregation_energy_eV": {"r²SCAN": -0.82, "PBEsol": -0.62, "RPBE": -0.57}, "agreement": "The methods agree on the sign. In r²SCAN, PBEsol and RPBE the boundary binds the guest. They span 0.25 eV, or 30% of the largest."}, "cohesion": {"method": "The cell is parted at the weakest cut that was found for the clean boundary (others may be as weak) by 13 Å of vacuum, with a dipole correction, and relaxed. The change in the work of separation is the guest's energy on the faces less that in its lowest form at the boundary (Rice and Wang's measure), so a positive one strengthens it and a negative one embrittles it. This is ideal brittle parting, with no plasticity, and it matters only as far as the guest gathers there. r²SCAN relaxed 3 of the potential's forms on the faces.", "lab_check": "Too few measurements could be compared to pass or fail our changes to cohesion in conducting compounds. r²SCAN had the right sign for 0 of 2 guests that mechanical tests find to strengthen NiAl's boundaries, or for 2 of 2 with the guest left where the cut finds it. No other compound was checked.", "doubts": ["Some of these results are doubtful; see the notes after them."], "with_the_guest_in_its_lowest_form_on_or_just_under_either_face": {"form": "in place of Al, 0.5 Å beneath the outermost plane of a face that ends in Al, though open to the vacuum", "r²SCAN": {"site_without_the_guest": {"neighbours": "6 Al at a mean 2.78 Å and 3 Sc at a mean 3.90 Å"}, "guest_to_neighbours_A": {"Al": [2.46, 2.54, 2.55, 2.64, 2.66, 2.67]}, "largest_move_of_the_host_A": 0.35, "guest_Bader_charge_e": -2.57, "guest_Hirshfeld_moment_muB": 0.41, "change_in_work_function_eV": 0.02, "segregation_energy_eV": -0.32}, "PBEsol": {"guest_Hirshfeld_moment_muB": 0.0}, "RPBE": {"guest_Hirshfeld_moment_muB": 0.0}, "change_in_work_of_separation_eV_per_guest": {"r²SCAN": 0.5, "PBEsol": 0.46, "RPBE": 0.37}, "at_this_coverage": {"r²SCAN": {"J_m2": 0.05, "percent_of_the_clean_work": 2.0}}, "agreement": "The methods agree on the sign. In r²SCAN, PBEsol and RPBE it raises the work of separation of the boundary. They span 0.13 eV, or 26% of the largest."}, "with_the_guest_left_where_that_cut_finds_it": "That cut misses the guest, which stays 1.6 Å under a face.", "notes_on_the_results": {"doubts": ["In r²SCAN, on the faces, the cell without the guest is magnetic, which may be an artefact."]}}, "structure": {"about": "The lowest form at the boundary, relaxed in r²SCAN, in Å, from the guest outwards. The boundary is normal to z.", "cell": [[11.559, 7.078, 0.0], [-11.559, 7.078, 0.0], [0.0, 0.0, 25.61]], "atoms": "Mo 0.00 0.00 0.00; Al 1.48 0.04 -2.15; Al -1.48 0.04 -2.15; Al 0.00 -2.30 -1.49; Al 1.40 -2.22 0.83; Al -1.41 -2.22 0.83; Al 1.45 2.31 -0.50; Al -1.45 2.31 -0.50; Sc 2.75 0.20 1.26; Sc -2.76 0.20 1.26; Al 1.37 2.52 2.25; Al -1.38 2.52 2.25; Sc 0.00 2.32 -3.07; Sc 0.00 -2.14 3.22; Sc 2.89 -2.31 -1.51; Sc -2.90 -2.32 -1.52; Al 1.44 0.20 3.92; Al -1.45 0.20 3.92; Al 0.00 -0.03 -4.69; Al 2.87 -2.15 3.18; Al -2.88 -2.15 3.17; Al 2.90 2.33 -3.05; Al -2.90 2.33 -3.05; Al -4.34 0.06 -2.08; Al 4.34 0.06 -2.09; Al 1.45 -2.39 -3.92; Al -1.45 -2.39 -3.92; Al 4.25 2.38 -0.50; Al -4.25 2.39 -0.50; Al 0.00 4.68 -1.51; Al 1.45 -4.70 -0.46; Al 4.30 -2.28 0.85; Al -1.45 -4.70 -0.46; Al -4.30 -2.28 0.85; Al 1.39 4.87 0.78; Al -1.39 4.87 0.77; Al 1.41 -4.52 2.29; Al -1.41 -4.52 2.29; Al 0.00 2.53 4.77; Sc 2.89 -0.01 -4.66; Sc -2.90 -0.02 -4.66; Al 4.37 2.47 2.22; Al -4.37 2.47 2.22; Sc 0.00 -4.72 -3.02; Sc 2.88 4.68 -1.54; Sc -2.88 4.69 -1.54; Sc 5.75 0.17 0.52; Sc -5.75 0.17 0.52; Al 4.36 0.20 3.80; Al -4.37 0.20 3.81; Sc 0.00 4.92 3.18; Sc 2.88 2.53 4.75; Sc -2.89 2.53 4.75; Al 1.45 2.33 -5.56; Al -1.45 2.33 -5.56; Al -1.45 -2.19 5.66; Al 1.45 -2.19 5.66; Al 1.44 4.67 -3.93; Al -1.45 4.67 -3.93; Al 2.87 -4.74 -3.00; Al -2.87 -4.74 -3.00; Al 4.35 -2.38 -3.91; Al -4.35 -2.38 -3.91; Al 5.78 -2.29 -1.44; Al -5.79 -2.30 -1.44; Sc 0.00 0.19 6.43; Al 2.87 4.92 3.14; Al -2.88 4.92 3.15; Al 0.00 -4.54 4.77; Sc 0.00 -2.40 -6.41; Al 0.00 -6.77 1.28; Sc 5.80 2.35 -3.01; Sc -5.80 2.35 -3.01; Sc 5.78 -2.20 3.20; Sc -5.79 -2.20 3.20; Al 2.90 0.17 6.39; Al -2.90 0.17 6.39; Sc 2.90 -4.55 4.77; Sc -2.90 -4.55 4.77; Al -1.45 -0.02 -7.18; Al 1.45 -0.02 -7.18; Al 4.34 2.34 -5.54; Al -4.35 2.34 -5.54; Al 2.90 -2.38 -6.41; Al 1.44 -4.75 -5.52; Al -2.90 -2.38 -6.41; Al -1.45 -4.75 -5.52; Al 5.79 -0.01 -4.66; Al -5.79 -0.01 -4.66; Al 4.33 -2.20 5.64; Al -4.34 -2.20 5.64; Al 7.29 0.05 -2.01; Al -7.29 0.06 -2.01; Al 1.44 4.89 5.63; Al -1.45 4.89 5.63; Al 7.26 -2.27 0.83; Al -7.26 -2.27 0.83; Al 7.33 2.39 -0.48; Al -7.33 2.39 -0.48; Al 1.45 2.55 7.27; Al -1.46 2.55 7.27; Al 5.77 2.51 4.75; Al 7.15 2.47 2.23; Al -7.16 2.47 2.24; Al -5.78 2.51 4.76; Sc 0.00 4.69 -6.41; Al 7.20 0.20 3.81; Al -7.21 0.20 3.81; Al 0.00 2.33 -8.05; Al 4.34 -0.01 -7.18; Al -4.34 -0.01 -7.18; Al 0.00 7.05 -4.63; Al 0.00 -2.16 8.17; Al 2.89 4.70 -6.41; Al -2.90 4.71 -6.41; Al 7.21 -2.38 -3.91; Al -7.22 -2.38 -3.91; Sc 5.78 0.16 6.38; Sc -5.79 0.16 6.39; Al 1.45 -4.53 7.28; Al -1.46 -4.53 7.28; Sc 8.73 0.22 1.26; Sc -8.74 0.22 1.26; Al 4.33 2.53 7.27; Al -4.34 2.53 7.28; Sc 2.90 2.33 -8.05; Sc -2.90 2.33 -8.05; Sc 2.89 -2.18 8.18; Sc -2.89 -2.18 8.18; Sc 5.78 -2.38 -6.42; Sc -5.79 -2.38 -6.42; Al 1.45 0.21 8.88; Al -1.46 0.21 8.88; Al 0.00 -4.75 -8.04; Al 1.44 -2.44 -8.93; Al -1.45 -2.44 -8.93; Al 7.22 2.34 -5.53; Al -7.23 2.34 -5.53; Sc 0.00 -6.89 6.41; Al 7.23 -2.20 5.63; Al -7.23 -2.20 5.63; Al 0.00 4.92 8.16; Sc 0.00 -0.07 -9.62; Sc 2.89 -4.74 -8.03; Sc -2.90 -4.74 -8.03; Sc 8.67 -0.02 -4.63; Sc -8.68 -0.02 -4.63; Al 4.35 0.18 8.89; Al -4.35 0.19 8.89; Sc 2.88 4.90 8.17; Sc -2.89 4.90 8.17; Sc 0.00 2.56 9.74; Al 2.88 -0.06 -9.66; Al -2.88 -0.06 -9.66; Al 1.44 4.65 -8.93; Al -1.45 4.64 -8.93; Al 5.78 2.35 -8.05; Al 7.23 -0.01 -7.18; Al -5.78 2.35 -8.05; Al -7.23 -0.01 -7.18; Al 5.78 -2.19 8.16; Al -5.79 -2.19 8.16; Al 4.36 -2.42 -8.99; Al -4.36 -2.42 -8.99; Al 10.14 0.03 -1.90; Al -10.14 0.03 -1.90; Al 2.87 2.56 9.79; Al -2.88 2.56 9.79; Al 7.21 2.54 7.28; Al -7.22 2.54 7.28; Sc 0.00 -4.52 9.75; Al 8.66 0.17 6.40; Al -8.66 0.17 6.40; Al 10.11 0.21 3.88; Al -10.11 0.21 3.88; Al 1.40 2.30 -10.54; Al -1.41 2.30 -10.54; Al 2.88 -4.52 9.79; Al -2.88 -4.52 9.79; Al 1.42 -2.23 10.89; Al -1.43 -2.23 10.89; Sc 5.78 -0.02 -9.62; Sc -5.78 -0.02 -9.62; Al 0.00 0.19 11.30; Al 7.21 0.19 8.89; Al -7.22 0.19 8.89; Sc 2.89 0.16 11.26; Sc -2.90 0.16 11.26; Al 1.40 -4.78 -10.54; Al -1.41 -4.78 -10.54; Sc 5.77 2.53 9.81; Sc -5.78 2.53 9.81; Al 4.39 2.38 -10.57; Al -4.39 2.38 -10.57; Al 7.20 -2.41 -8.99; Al -7.21 -2.42 -8.99; Al 0.00 -2.52 -11.53; Al 4.28 -2.26 10.78; Al -4.29 -2.26 10.78; Sc 0.00 7.00 -9.62; Al 1.42 4.85 10.89; Al -1.42 4.85 10.89; Al 1.38 -0.03 -12.04; Sc 2.82 -2.43 -11.54; Al -1.39 -0.03 -12.04; Sc -2.83 -2.43 -11.54; Al 10.11 -0.02 -7.16; Al -10.12 -0.02 -7.17; Al 0.00 4.55 -11.53; Al 1.42 2.53 12.32; Al -1.43 2.53 12.32; Al 4.29 0.06 -11.98; Al -4.30 0.06 -11.98; Al 5.78 0.09 11.36; Al -5.78 0.09 11.36; Sc 2.82 4.65 -11.54; Sc -2.83 4.65 -11.54; Al 8.68 -0.06 -9.65; Al -8.68 -0.06 -9.65; Al 7.17 2.38 -10.57; Al -7.17 2.38 -10.57; Al 7.27 -2.26 10.78; Al -7.28 -2.26 10.78; Al 1.42 -4.55 12.32; Al -1.43 -4.55 12.32; Al 0.00 -6.88 11.30; Al 4.21 2.49 12.32; Al -4.22 2.49 12.32; Al 10.11 0.21 8.88; Al -10.11 0.21 8.88; Sc 5.78 -2.40 -12.27; Sc -5.78 -2.40 -12.27; Al 7.26 0.06 -11.98; Al -7.27 0.06 -11.98; Sc 8.66 0.16 11.26; Sc -8.67 0.16 11.26; Al 7.34 2.49 12.32; Al -7.34 2.49 12.32; Al 10.17 -0.03 -12.04; Al -10.17 -0.03 -12.04"}, "run_times": ["relaxations with the learned potential PET-MAD, which propose the guest's sites, 3 runs (108 to 240 atoms): 115 to 535 s each on 16 vCPUs (AMD EPYC, Intel Xeon).", "r²SCAN relaxation, 13 runs (108 to 240 atoms): 72 to 523 s each on 8 vCPUs (AMD EPYC, Intel Xeon).", "r²SCAN single point, with a search for lower electronic states, in the DFT code, 2 runs (108 atoms): 221 to 335 s each on 8 vCPUs (AMD EPYC).", "PBEsol stresses of the perfect crystal, for its lattice, in the DFT code (4 atoms): 5 s on 16 vCPUs (AMD EPYC).", "PBEsol single point, with a search for lower electronic states, in the DFT code, 2 runs (108 atoms): 88 to 95 s each on 8 vCPUs (AMD EPYC, AMD EPYC 9755).", "RPBE stresses of the perfect crystal, for its lattice, in the DFT code (4 atoms): 5 s on 16 vCPUs (AMD EPYC).", "RPBE single point, with a search for lower electronic states, in the DFT code, 2 runs (108 atoms): 106 to 125 s each on 8 vCPUs (AMD EPYC).", "r²SCAN single point, with a search for lower electronic states, in the DFT code, in which at least one calculation stopped for want of memory, 8 runs: 53 to 106 s each on 16 vCPUs (AMD EPYC 9755, Intel Xeon, Intel Xeon 6975P-C).", "r²SCAN single point, with a search for lower electronic states, in the DFT code, 9 runs (240 atoms): 52 to 217 s each on one H100.", "r²SCAN single point, with a search for lower electronic states, in the DFT code, 2 runs (240 atoms): 651 to 866 s each on 32 vCPUs (AMD EPYC).", "PBEsol single point, with a search for lower electronic states, in the DFT code, 5 runs (240 atoms): 23 to 40 s each on one H100.", "RPBE single point, with a search for lower electronic states, in the DFT code, 5 runs (240 atoms): 25 to 64 s each on one H100.", "r²SCAN relaxation, 5 runs (240 atoms): 29 to 53 s each on one H100."]}